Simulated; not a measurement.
{"formula": "BaMgAg2", "space_group": "R3m", "property": "plasma frequency and Fermi velocity", "method": {"name": "r²SCAN", "program": "The DFT code and BoltzTraP2 26.3.1", "known_error": "In our tests on 28 metals, its plasma frequencies missed the measured ones by 13% in the median and were mostly too high, most of all in the magnets Fe and FeSn, at 1.7 and 2.6 times the measured."}, "notes": ["BoltzTraP2 interpolated the bands from 472 irreducible k-points. The sums over the Fermi surface are at 300 K, without spin–orbit coupling. The plasma frequency is Drude's, unscreened. All electrons are taken to have one mean free path λ, which isn't calculated. Correlations that make electrons heavier are left out."], "caution": "The crystal's structure or ground state is in some doubt; see the notes after the results.", "values": {"plasma_frequency_eV": 4.49, "rms_fermi_velocity_1e5_m_per_s": 6.43, "resistivity_times_mean_free_path_1e-16_ohm_m2": 17.6, "lowest_plasma_frequency_eV": 2.67, "highest_plasma_frequency_eV": 5.16, "resistivity_times_mean_free_path_along_best_axis_1e-16_ohm_m2": 14.2, "resistivity_times_mean_free_path_along_worst_axis_1e-16_ohm_m2": 33.8}, "structure": {"cell": {"a": 4.787, "c": 17.604}, "sites": [["Ba", "3a", 0, 0, 0], ["Mg", "3a", 0, 0, 0.1936], ["Ag", "3a", 0, 0, 0.5063], ["Ag", "3a", 0, 0, 0.8052]], "relaxed_in": "r²SCAN", "starting_structure": "a calculated one from the Alexandria database"}, "ground_state": {"method": "r²SCAN", "program": "dft", "energy_above_hull_meV_per_atom": 87, "magnetic_order": "none"}, "notes_on_the_results": {"notes": ["The plasma frequency is 5.16 eV in the ab plane and 2.67 along c, with a root mean square of 4.49. On their own k-mesh, these sums have 0.54 states per eV and atom at the Fermi level.", "The resistivity times λ is 14.2 × 10⁻¹⁶ Ω m² in the ab plane and 33.8 along c, with a harmonic mean of 17.6.", "The remaining notes are on the crystal's structure and ground state.", "The crystal's relaxation began in space group Cm with 4 atoms in the primitive cell, and ended within 0.03 Å of the higher symmetry of space group R3m.", "Another structure of this formula, one from Alexandria in space group R-3m, lies 82 meV per atom below the crystal."]}, "run_times": {"this_property": ["r²SCAN single point with band energies, 2 runs (4 atoms, 384 k-points): 25 s (bands at 171 k-points) and 29 s (bands at 320 k-points) on 4 vCPUs (Intel Xeon).", "r²SCAN single point with band energies (4 atoms, 384 k-points, bands at 472 k-points): 12 s on 16 vCPUs (Intel Xeon).", "BoltzTraP2, band interpolation and Boltzmann transport, 2 runs (4 atoms, 4 bands): 10 s (171 irreducible k-points) and 12 s (472 irreducible k-points) on 4 vCPUs (AMD EPYC).", "Together these used 8.3 vCPU-minutes."]}}